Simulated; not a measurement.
{"material": "amorphous As₂₅Se₅₄Te₂₁", "nominal_atomic_percent": {"As": 25.0, "Se": 54.0, "Te": 21.0}, "how_its_cells_were_made": "A learned potential (a NEP) cooled 6 melts of about 100 atoms (starting temperature 1200 K) at 0.7 K/ps, under 0.3 GPa, and another, PET-MAD, annealed them. VASP, in r²SCAN+rVV10 without spin, then relaxed each glass's atoms and volume at 0 K. The melts were cooled under a load, which was chosen to bring six trial glasses near their measured densities. So fast a quench leaves more disorder than a real glass has, and the composition may really crystallise or unmix.", "cell": "Number 5 of 6. One cell's values scatter about the glass's.", "atoms_in_the_cell": {"As": 24, "Se": 52, "Te": 20}, "structure": {"method": "A learned potential's quench, last relaxed in r²SCAN+rVV10 by our DFT code.", "cubic_cell_side_angstrom": 14.242, "positions_angstrom": {"As": [[11.26, 0.38, 4.43], [10.24, 6.89, 3.02], [9.71, 9.65, 1.1], [6.36, 2.14, 3.81], [9.24, 11.23, 7.81], [7.88, 6.86, 12.3], [14.24, 10.96, 0.67], [3.56, 14.2, 3.31], [12.76, 3.97, 7.41], [12.32, 9.84, 9.96], [2.82, 10.8, 8.36], [5.42, 6.01, 5.93], [4.61, 7.24, 11.88], [0.37, 3.14, 10.59], [1.77, 11.86, 5.0], [0.84, 13.79, 1.04], [13.67, 8.28, 12.85], [8.45, 4.0, 0.09], [5.1, 9.5, 5.39], [2.24, 0.5, 12.26], [8.77, 0.47, 7.16], [6.92, 3.32, 8.36], [6.39, 13.62, 11.48], [11.92, 3.9, 3.46]], "Se": [[12.47, 2.02, 10.84], [4.34, 2.7, 5.11], [12.45, 10.39, 13.36], [6.56, 12.71, 9.27], [6.5, 6.58, 3.82], [13.65, 5.03, 9.43], [13.22, 1.28, 5.59], [7.41, 4.77, 6.49], [8.82, 7.4, 1.11], [5.93, 8.06, 7.15], [10.84, 10.52, 6.11], [10.24, 7.59, 11.78], [4.07, 14.04, 10.77], [5.49, 2.95, 1.7], [6.48, 1.24, 7.15], [13.82, 0.43, 13.59], [9.61, 4.6, 3.3], [5.25, 5.6, 13.6], [7.73, 1.3, 11.07], [12.43, 1.6, 7.84], [2.74, 6.19, 10.72], [10.69, 3.08, 13.96], [4.54, 11.38, 6.77], [9.25, 2.97, 8.88], [11.62, 1.7, 2.43], [1.46, 12.13, 11.14], [7.27, 1.93, 0.48], [5.95, 13.99, 3.66], [13.61, 10.16, 2.9], [6.47, 7.0, 10.31], [0.11, 8.67, 10.54], [4.42, 10.34, 14.12], [12.68, 5.1, 1.48], [1.34, 1.82, 8.8], [10.77, 7.93, 9.49], [8.18, 12.57, 6.09], [2.93, 13.44, 14.16], [1.31, 9.07, 14.13], [3.26, 2.65, 12.99], [3.14, 11.82, 2.97], [10.59, 12.73, 9.1], [13.71, 12.63, 10.2], [9.49, 1.77, 5.25], [3.63, 6.63, 0.77], [2.9, 8.55, 5.03], [8.08, 10.39, 13.63], [7.85, 4.47, 12.01], [0.07, 6.6, 2.57], [2.4, 14.15, 5.45], [13.74, 12.21, 4.04], [8.9, 10.6, 3.17], [4.01, 10.15, 10.42]], "Te": [[12.1, 7.11, 5.91], [13.95, 12.59, 7.62], [9.61, 11.81, 11.38], [11.61, 4.26, 11.82], [4.85, 8.63, 1.76], [8.53, 7.84, 4.82], [10.36, 5.02, 7.6], [6.41, 11.83, 0.66], [13.06, 9.84, 7.27], [11.47, 13.12, 0.6], [3.02, 4.18, 3.52], [6.49, 10.24, 9.9], [3.46, 5.23, 8.48], [1.1, 2.51, 2.37], [3.75, 2.56, 9.22], [1.28, 3.72, 14.12], [2.15, 8.37, 7.47], [9.08, 12.99, 2.13], [9.7, 0.04, 12.64], [0.18, 5.9, 4.98]]}}, "density": {"method": "The volume that VASP's r²SCAN+rVV10 gave after the learned potential's quench.", "known_error": "It was about 4% under the measured density in 32 chalcogenide glasses and films.", "g_per_cm3": 4.86}, "thermal_conductivity": {"method": "Calculated by the harmonic theory of Allen and Feldman, in r²SCAN+rVV10 without spin, by our plane-wave PAW DFT code. That relaxed the cell's atoms again at its volume, to 0.003 eV/Å, and found its force constants by perturbation theory, at 300 eV and Γ. They were interpolated to 4×4×4 wavevectors. The long-ranged forces of the Born charges are left out in this cell, where the filled and empty levels at that k-point, which may be a defect's, lie within 0.5 eV, and the levels there are smeared by 0.05 eV. A mode's diffusivity sums its couplings to the others by the heat flux, and we gave that sum's delta function a Gaussian's standard deviation of 0.35 meV, which is four spacings of the lower half of the modes. The modes have Bose–Einstein statistics, and the structure is frozen at every temperature. Anharmonicity, the long free paths of sound waves, any electrons' heat and a film's interfaces are left out.", "known_error": "It usually reads low, and it failed its check on changes. For about 35 chalcogenide glasses and films at room temperature, it gave a median of about 0.75 of the measured value, and 0.6 to 1.15 for eight in ten. Most bulk selenides read about 0.7, as did Ge₂Sb₂Te₅, the best-measured film, while one laboratory's films and two Te-rich glasses mostly read high. It followed the changes among bulk Ge–Ga–Se glasses, but among like tellurides it did worse than assuming none. Other temperatures are unchecked, and many such glasses soften or crystallise below 600 K.", "at_300_k_w_per_m_k": 0.142, "along_x_y_and_z_at_300_k_w_per_m_k": [0.158, 0.135, 0.134], "by_temperature_w_per_m_k": {"100 K": 0.132, "150 K": 0.138, "200 K": 0.14, "250 K": 0.141, "300 K": 0.142, "400 K": 0.143, "500 K": 0.143, "600 K": 0.143}}, "run_times": ["r²SCAN+rVV10 relaxation, perturbation theory and Allen–Feldman sums in our DFT code (96 atoms): 1,047 s on 16 vCPUs (AMD EPYC)."]}